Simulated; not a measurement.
{"formula": "NaCaCeBr6", "space_group": "P-31c", "property": "electric field gradients and quadrupole couplings", "method": {"name": "r²SCAN+U (U = 1 eV on Ce)", "program": "dft", "known_error": "In our tests on 74 crystals, none a known magnet or with a U, 83 quadrupole couplings lay typically 10% from the measured ones, but small ones can be far off, and in four salts with nearly degenerate d orbitals Fe's Mössbauer splittings were mostly 1.6 to 3 times too large."}, "notes": ["The gradients are for atoms at rest. Vzz is the tensor's principal value of largest size. A coupling is the size of eQVzz/h, for the isotope's tabulated quadrupole moment Q (Stone, IAEA, INDC(NDS)-0833, 2021).", "Spin–orbit coupling is left out, which can move the gradients at and beside Ce. In our tests it moved some heavy elements' by next to nothing, and Bi's in Bi₂Se₃ by over half.", "The gradients are those of the magnetic state, whose order, uneven filling of the orbitals or slight distortion can give a site a gradient or an asymmetry that the structure's symmetry forbids. Where it makes a site's atoms differ, the largest is given. An NQR line leaves out the hyperfine field of that order, which would split it.", "The remaining notes are on the crystal's structure and ground state.", "In our tests on UO₂, CeO₂ and CeF₃, the gap in r²SCAN+U was about 1 to 3 eV too narrow (against the measured gaps in Chen and Kaltsoyannis, J. Phys. Chem. C 126, 11426, 2022; Lukens et al., Chemical Science, 2023; and Itoh et al., Journal of Luminescence, 2009).", "r²SCAN+U can choose the wrong magnetic order, or give one to a crystal that really has none."], "caution": "The crystal's structure or ground state is in some doubt; see the notes after the results.", "values": {"sites": {"Na": {"Vzz_1e21_V_per_m2": 0.045, "asymmetry": 0.0, "isotope": "23Na", "quadrupole_coupling_size_MHz": 0.112, "highest_NQR_line_MHz": 0.056}, "Ca": {"Vzz_1e21_V_per_m2": 0.29, "asymmetry": 0.0, "isotope": "43Ca", "quadrupole_coupling_size_MHz": 0.284, "highest_NQR_line_MHz": 0.061}, "Ce": {"Vzz_1e21_V_per_m2": null}, "Br": {"Vzz_1e21_V_per_m2": -9.34, "asymmetry": 0.38, "Vzz_axis": "at 83° to its shortest bond (to Ca)", "isotope": "79Br", "quadrupole_coupling_size_MHz": 69.8, "highest_NQR_line_MHz": 35.7}}}, "structure": {"cell": {"a": 7.397, "c": 13.057}, "sites": [["Na", "2b", 0, 0, 0], ["Ca", "2c", "1/3", "2/3", 0.25], ["Ce", "2d", "2/3", "1/3", 0.25], ["Br", "12i", 0.003, 0.3474, 0.1261]], "relaxed_in": "r²SCAN+U (U = 1 eV on Ce)", "starting_structure": "a calculated one from the Alexandria database"}, "ground_state": {"method": "r²SCAN+U", "program": "dft", "energy_above_hull_meV_per_atom": 19, "magnetic_order": "ferromagnetic", "kind_of_order_is_decided_in_this_method": false}, "notes_on_the_results": {"notes": ["In 10²¹ V/m², Vzz comes out as +2.4 (asymmetry 0.00) at Ce. That isn't given as a value, since the f shell may be partly filled, and this calculation can't be relied on for which of its orbitals are filled.", "By Löwdin's projections, Br's p orbital along the axis of Vzz holds 1.89 electrons, and the two across it 1.80 each on average. These counts move charge from anions to cations, so they compare only between sites with like neighbours, and to about 0.03 electron. In our tests an imbalance of under 0.2 electron followed the gradient poorly.", "The remaining notes are on the crystal's structure and ground state.", "The magnetic order is undecided, since the lowest states are too close to rank with confidence. The spins lie 7.4 Å or more apart and hardly couple, so they would be paramagnetic at all but the lowest temperatures.", "The electrons with a U may settle in several states, and this is the lowest that a search found in this cell."]}, "run_times": {"this_property": ["r²SCAN+U single point with electric field gradients (18 atoms, 75 k-points, spin-polarised): 40 s on 16 vCPUs (Intel Xeon).", "r²SCAN+U single point (18 atoms, 75 k-points, spin-polarised): 29 s on 16 vCPUs (Intel Xeon).", "Together these used 18 vCPU-minutes."]}}